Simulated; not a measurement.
{"formula": "ScPaSe4", "space_group": "C2/m", "property": "electric field gradients and quadrupole couplings", "method": {"name": "r²SCAN+rVV10", "program": "dft", "known_error": "In our tests on 74 crystals, 83 quadrupole couplings of various elements lay typically 10% from the measured ones, and within 25% four times in five, though small ones can be far off."}, "notes": ["The gradients are for atoms at rest. Vzz is the tensor's principal value of largest size. A coupling is the size of eQVzz/h, for the isotope's tabulated quadrupole moment Q (Stone, IAEA, INDC(NDS)-0833, 2021). A site's number counts its element's sites in the structure's order. The gradients are calculated with harder PAW data than usual, which can change the gradients at elements other than Pa by about a tenth.", "Spin–orbit coupling is left out, which can move the gradients at and beside Pa. In our tests it moved some heavy elements' by next to nothing, and Bi's in Bi₂Se₃ by over half.", "The remaining notes are on the crystal's structure and ground state.", "Few compounds of Pa have been made, so a missing competing phase is likelier than usual.", "The gap in r²SCAN+rVV10 is typically 20 to 30% too narrow, by our tests.", "With spin–orbit coupling a gap in r²SCAN+rVV10 is usually too narrow, so it needn't be nearer the real one than the gap without."], "values": {"sites": {"Sc": {"Vzz_1e21_V_per_m2": 0.73, "asymmetry": 0.04, "isotope": "45Sc", "quadrupole_coupling_size_MHz": 3.9, "highest_NQR_line_MHz": 0.835}, "Pa": {"Vzz_1e21_V_per_m2": 16.7, "asymmetry": 0.46, "Vzz_axis": "at 70° to its shortest bond (to Se)"}, "Se1": {"Vzz_1e21_V_per_m2": -2.91, "asymmetry": 0.45}, "Se2": {"Vzz_1e21_V_per_m2": -4.19, "asymmetry": 0.37}}}, "structure": {"cell": {"a": 14.081, "b": 4.045, "c": 6.788, "beta": 119.09}, "sites": [["Sc", "2a", 0, 0, 0], ["Pa", "2d", 0, 0.5, 0.5], ["Se", "4i", 0.1251, 0, 0.7967], ["Se", "4i", 0.38, 0, 0.7167]], "relaxed_in": "r²SCAN+rVV10", "starting_structure": "a calculated one from the Alexandria database"}, "ground_state": {"method": "r²SCAN+rVV10", "program": "dft", "energy_above_hull_meV_per_atom": 22, "magnetic_order": "none"}, "run_times": {"this_property": ["r²SCAN+rVV10 single point with electric field gradients (6 atoms, 243 k-points, 800 eV cutoff): 1.9 min on 4 vCPUs (Intel Xeon)."]}}